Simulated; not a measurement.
{"formula": "Sc3NiZn", "space_group": "Cmcm", "property": "magnetic moments under pressure", "method": {"name": "r²SCAN, from cells of slightly less and more volume with the shape and atoms relaxed, at 0 K", "program": "dft", "known_error": "In our tests of r²SCAN on three strongly magnetic metals, the net moment's fall with pressure was within 12% of the measured one in two of them, but three times too small in YFe₂, and in 29 crystals whose d ln m/d ln V was 1 or more, another meta-GGA found no magnetic order in half, and typically differed by a factor of two in the rest."}, "caution": "The crystal's structure or ground state is in some doubt; see the notes after the results.", "values": {"log_moment_slope_with_log_volume": -0.35, "hydrostatic_bulk_modulus_GPa": 81.4}, "structure": {"cell": {"a": 4.585, "b": 17.674, "c": 4.59}, "sites": [["Sc", "4c", 0, 0.0667, 0.25], ["Sc", "4c", 0, 0.2497, 0.25], ["Sc", "4c", 0, 0.4322, 0.25], ["Ni", "4c", 0, 0.6603, 0.25], ["Zn", "4c", 0, 0.8425, 0.25]], "relaxed_in": "r²SCAN", "starting_structure": "a calculated one from the Alexandria database"}, "ground_state": {"method": "r²SCAN", "program": "dft", "energy_above_hull_meV_per_atom": 61, "magnetic_order": "antiferromagnetic", "kind_of_order_is_decided_in_this_method": false}, "notes_on_the_results": {"notes": ["With 2% less and more volume (steps of 0.02 in ln V), and the shape and atoms relaxed, in the same magnetic order, the pressure changes by +1.69 and −1.56 GPa, which is a bulk modulus of 81.4 GPa. Each 1% of volume changes a by 0.31%, b by 0.37% and c by 0.32%.", "The integral of the spin density's size, which is 0.30 μB per atom, changes by +0.59% when squeezed and by −0.82% when stretched, so d ln m/d ln V is −0.35.", "The remaining notes are on the crystal's structure and ground state.", "The magnetic order is undecided, since the lowest states are too close to rank with confidence. DFT often gives a metal weak moments that the real one lacks, so this one's may not be real."]}, "run_times": {"this_property": ["r²SCAN relaxation in a fixed cell, 8 runs (20 atoms, 256 k-points, spin-polarised): from 28 s (1 step) to 2.2 min (4 steps) on 16 vCPUs, summing to 8.0 min."]}}